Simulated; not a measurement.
{"formula": "Ag2Ga6Al", "space_group": "P-6m2", "property": "orbital make-up of the electronic states", "method": {"name": "r²SCAN, with Löwdin's projections of the states", "program": "our DFT code", "known_error": "In our tests on 61 crystals, our DFT code and VASP agreed within 0.05 eV on a centre and 1 point on a share nine times in ten, but another choice of orbitals often changes a share by 10 to 60% of itself, and typically moves a centre by 0.1 eV, or by 0.3 for an early metal's d and 0.7 for a metal's p."}, "notes": ["Our DFT code projects the states on free atoms' orbitals, made orthogonal by Löwdin's method, and our own script averages over energy, so counts and shares are approximate.", "A shell's centre is the mean energy of the middle 80% of its filled states, over all its element's atoms, and its marks are the means around their 10% and 90% points. Its count includes its share of the bonds, so a formally empty shell has one too.", "Energies are from the Fermi level, and states are counted down to −12 eV, or −17 for Ga 4s, Ga 4p and Al 3p. A shell may have gaps between its marks, so its centre is a mean and needn't be a level. Weight in a distant band can pull a mark far out, and the centre too.", "Densities of states are of both spins, and are converged to about 5%, except beside narrow peaks and in dips. Those at the Fermi level are averaged over about 0.1 eV, so beside a steep edge they take in its tail.", "The rest of the states lies in shells that aren't named, such as most elements' outer s, or in no orbital, as between the atoms. Most metals' empty p shells aren't projected on, so their neighbours' counts and shares take in part of that weight."], "values": {"filled_shells": {"Ag 4d": {"electrons_per_atom": 9.8, "centre_eV": -5.27, "lower_mark_eV": -6.6, "upper_mark_eV": -3.9}, "Ga 4s": {"electrons_per_atom": 1.2, "centre_eV": -5.47, "lower_mark_eV": -10.0, "upper_mark_eV": -1.1}, "Ga 4p": {"electrons_per_atom": 1.9, "centre_eV": -4.32, "lower_mark_eV": -9.1, "upper_mark_eV": -0.7}, "Al 3p": {"electrons_per_atom": 1.9, "centre_eV": -4.6, "lower_mark_eV": -9.4, "upper_mark_eV": -0.8}}, "states_at_the_fermi_level_per_eV_per_atom": 0.36, "mean_states_per_eV_per_atom_in_ranges_from_the_fermi_level": {"−1.5 to 0 eV": 0.34, "−0.3 to 0 eV": 0.38, "0 to 0.3 eV": 0.34, "0 to 1.5 eV": 0.36}, "shares_at_the_fermi_level_percent": {"Ga 4p": 53, "Ga 4s": 22, "Al 3p": 8, "Ag 4d": 4, "the rest": 14}, "states_at_the_fermi_level_per_eV_per_atom_of_its_element": {"Ag 4d": 0.057, "Ga 4s": 0.12, "Ga 4p": 0.29, "Al 3p": 0.24}}, "structure": {"cell": {"a": 2.891, "c": 21.63}, "sites": [["Ag", "2g", 0, 0, 0.3317], ["Ga", "2g", 0, 0, 0.1094], ["Ga", "2h", "1/3", "2/3", 0.2216], ["Ga", "2h", "1/3", "2/3", 0.4394], ["Al", "1c", "1/3", "2/3", 0]], "relaxed_in": "r²SCAN", "starting_structure": "a calculated one from the Alexandria database"}, "ground_state": {"method": "r²SCAN", "program": "our DFT code", "energy_above_hull_meV_per_atom": 130, "magnetic_order": "none"}, "notes_on_the_results": {"notes": ["Within 1.5 eV of the Fermi level the density of states, per eV and atom and averaged over about 0.1 eV, is highest (0.41) at +1.40 eV. Within 1.5 eV of the Fermi level it is lowest (0.32) at −1.15 eV."]}, "run_times": {"this_property": ["Our DFT code, r²SCAN single point with density of states (9 atoms, 588 k-points, 2,028-point k-mesh for the density of states): 29 s on 16 vCPUs (Intel Xeon)."]}}